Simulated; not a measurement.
{"material": "amorphous Zn₀.₈Hf₀.₂O₁.₂ on GaN", "family": "amorphous insulators on GaN and silicon carbide", "design": {"channel": "GaN", "host": "Zn", "guest": "Hf", "share": 0.2, "nitrogen": 0}, "what": "one periodic stack of amorphous Zn₀.₈Hf₀.₂O₁.₂ and GaN(0001), with two interfaces", "formula": "Ga120Hf12Zn48H18N120O81", "method": "Quenched from the melt with the learned potential PET-MAD, and partly relaxed in r²SCAN with the channel's inner planes held. The barriers use this stack's line-up, HSE06 edges for the channel, and dielectric-dependent PBE0 edges for the vibrating glass. The channel is two mirrored halves, whose backs are capped with hydrogen and face each other across a gap.", "check_against_measurements": {"summary": "Barriers for holes were compared with 18 photoemission values from three groups, mostly of simple oxides on GaN. A change of insulator within one group's values was 0.63 eV off, against 1.03 eV for predicting no change, but among the metal oxides alone it was hardly better than predicting no change. Barriers for electrons failed the same check (1.6 eV off, no better than no change), and oxynitrides, the interface's own dipole and the other properties are unchecked.", "properties": {"barrier for holes": {"bar": "missed, with an error in a change of 0.63 eV, where 0.5 was allowed and predicting no change gives 1.03", "least_change_taken_as_resolved": "0.65 eV"}}, "failed": {"barrier for electrons": "an error in a change of 1.63 eV, against a bar of 0.50 and 1.60 for predicting no change"}}, "known_limit": "Against 12 measured cases on GaN and SiC, ten of this method's conduction edges were within about 0.8 eV, as often high as low. MgO's was about 3 eV too low, and that of an oxide of Al and Ti 1.5 eV too high. So a change in the barrier for electrons between insulators was no better than predicting none.", "caveats": ["By our own rule, a cell is partly crystallised if its cations' strongest Bragg peak is over half a perfect crystal's. Glassy ones have 0.15 to 0.4 of it, and some lie between.", "The hybrid's gaps of these glasses can miss those of real films by about 2 eV either way. Silica's is 9.9 eV against a measured 8.9 (Afanas'ev and Stesmans, 2000), and MgO's barriers on GaN are 2.3 eV for holes and 0.1 for electrons, against a measured 1.2 and 2.8 (Supardan and colleagues, 2019)."], "against_photoemission": "This very pair wasn't compared. In the check's ZnO on GaN, the barrier for holes is 0.71 eV below one group's measured value. This design may miss by another amount.", "quench_ps": 14.4, "partly_crystallised": false, "strongest_bragg_peak_of_the_cations": 0.247, "barriers_ev": {"electrons": -0.027, "holes": 0.878}, "r2scan_gap_at_one_k_point_ev": 2.209, "largest_force_left_ev_angstrom": 0.069, "structure_from_learned_potential": {"lattice_angstrom": [[9.567, 5.524, 0.0], [-9.567, 5.524, 0.0], [0.0, 0.0, 47.683]], "sites_fractional": [["Ga", 0.999, 0.503, 0.5875], ["Ga", 0.1638, 0.8376, 0.588], ["Ga", 0.9978, 0.0013, 0.5897], ["Ga", 0.1638, 0.3344, 0.5887], ["Ga", 0.3314, 0.667, 0.5871], ["Ga", 0.3349, 0.1706, 0.5886], ["Ga", 0.4971, 0.4992, 0.5891], ["Ga", 0.6642, 0.8379, 0.5883], ["Ga", 0.4955, 0.999, 0.5882], ["Ga", 0.6676, 0.3368, 0.5868], ["Ga", 0.8324, 0.6691, 0.5887], ["Ga", 0.8303, 0.168, 0.5893], ["N", 0.1656, 0.6703, 0.5746], ["N", 0.3312, 0.0026, 0.5749], ["N", 0.1649, 0.1676, 0.5758], ["N", 0.3316, 0.4994, 0.575], ["N", 0.4969, 0.8339, 0.5744], ["N", 0.5005, 0.3365, 0.5747], ["N", 0.6637, 0.668, 0.5759], ["N", 0.8333, 0.0034, 0.5754], ["N", 0.6642, 0.1669, 0.5751], ["N", 0.8333, 0.5038, 0.5743], ["N", 0.9968, 0.8359, 0.5751], ["N", 0.9972, 0.3341, 0.5754], ["Ga", 0.1668, 0.6674, 0.5338], ["Ga", 0.3331, 0.0004, 0.534], ["Ga", 0.1662, 0.1665, 0.5345], ["Ga", 0.3332, 0.4995, 0.534], ["Ga", 0.4999, 0.8336, 0.5337], ["Ga", 0.4999, 0.3338, 0.5339], ["Ga", 0.6662, 0.6665, 0.5345], ["Ga", 0.8338, 0.0005, 0.5343], ["Ga", 0.6665, 0.1664, 0.5341], ["Ga", 0.8337, 0.501, 0.5336], ["Ga", 0.9995, 0.8338, 0.5341], ["Ga", 0.9993, 0.333, 0.5342], ["N", 0.0, 0.5, 0.5205], ["N", 0.1667, 0.8333, 0.5205], ["N", 0.0, 0.0, 0.5205], ["N", 0.1667, 0.3333, 0.5205], ["N", 0.3333, 0.6667, 0.5205], ["N", 0.3333, 0.1667, 0.5205], ["N", 0.5, 0.5, 0.5205], ["N", 0.6667, 0.8333, 0.5205], ["N", 0.5, 0.0, 0.5205], ["N", 0.6667, 0.3333, 0.5205], ["N", 0.8333, 0.6667, 0.5205], ["N", 0.8333, 0.1667, 0.5205], ["Ga", 0.0, 0.5, 0.4795], ["Ga", 0.1667, 0.8333, 0.4795], ["Ga", 0.0, 0.0, 0.4795], ["Ga", 0.1667, 0.3333, 0.4795], ["Ga", 0.3333, 0.6667, 0.4795], ["Ga", 0.3333, 0.1667, 0.4795], ["Ga", 0.5, 0.5, 0.4795], ["Ga", 0.6667, 0.8333, 0.4795], ["Ga", 0.5, 0.0, 0.4795], ["Ga", 0.6667, 0.3333, 0.4795], ["Ga", 0.8333, 0.6667, 0.4795], ["Ga", 0.8333, 0.1667, 0.4795], ["N", 0.1667, 0.6667, 0.4661], ["N", 0.3333, 1.0, 0.4661], ["N", 0.1667, 0.1667, 0.4661], ["N", 0.3333, 0.5, 0.4661], ["N", 0.5, 0.8333, 0.4661], ["N", 0.5, 0.3333, 0.4661], ["N", 0.6667, 0.6667, 0.4661], ["N", 0.8333, 1.0, 0.4661], ["N", 0.6667, 0.1667, 0.4661], ["N", 0.8333, 0.5, 0.4661], ["N", 0.0, 0.8333, 0.4661], ["N", 1.0, 0.3333, 0.4661], ["Ga", 0.1667, 0.6667, 0.425], ["Ga", 0.3333, 1.0, 0.425], ["Ga", 0.1667, 0.1667, 0.425], ["Ga", 0.3333, 0.5, 0.425], ["Ga", 0.5, 0.8333, 0.425], ["Ga", 0.5, 0.3333, 0.425], ["Ga", 0.6667, 0.6667, 0.425], ["Ga", 0.8333, 1.0, 0.425], ["Ga", 0.6667, 0.1667, 0.425], ["Ga", 0.8333, 0.5, 0.425], ["Ga", 0.0, 0.8333, 0.425], ["Ga", 1.0, 0.3333, 0.425], ["N", 0.0, 0.5, 0.4116], ["N", 0.1667, 0.8333, 0.4116], ["N", 0.0, 0.0, 0.4116], ["N", 0.1667, 0.3333, 0.4116], ["N", 0.3333, 0.6667, 0.4116], ["N", 0.3333, 0.1667, 0.4116], ["N", 0.5, 0.5, 0.4116], ["N", 0.6667, 0.8333, 0.4116], ["N", 0.5, 0.0, 0.4116], ["N", 0.6667, 0.3333, 0.4116], ["N", 0.8333, 0.6667, 0.4116], ["N", 0.8333, 0.1667, 0.4116], ["Ga", 0.0, 0.5, 0.3706], ["Ga", 0.1667, 0.8333, 0.3706], ["Ga", 0.0, 0.0, 0.3706], ["Ga", 0.1667, 0.3333, 0.3706], ["Ga", 0.3333, 0.6667, 0.3706], ["Ga", 0.3333, 0.1667, 0.3706], ["Ga", 0.5, 0.5, 0.3706], ["Ga", 0.6667, 0.8333, 0.3706], ["Ga", 0.5, 0.0, 0.3706], ["Ga", 0.6667, 0.3333, 0.3706], ["Ga", 0.8333, 0.6667, 0.3706], ["Ga", 0.8333, 0.1667, 0.3706], ["N", 0.1667, 0.6667, 0.3571], ["N", 0.3333, 1.0, 0.3571], ["N", 0.1667, 0.1667, 0.3571], ["N", 0.3333, 0.5, 0.3571], ["N", 0.5, 0.8333, 0.3571], ["N", 0.5, 0.3333, 0.3571], ["N", 0.6667, 0.6667, 0.3571], ["N", 0.8333, 1.0, 0.3571], ["N", 0.6667, 0.1667, 0.3571], ["N", 0.8333, 0.5, 0.3571], ["N", 0.0, 0.8333, 0.3571], ["N", 1.0, 0.3333, 0.3571], ["H", 0.3333, 1.0, 0.3357], ["H", 0.1667, 0.1667, 0.3357], ["H", 0.3333, 0.5, 0.3357], ["H", 0.5, 0.8333, 0.3357], ["H", 0.6667, 0.6667, 0.3357], ["H", 0.6667, 0.1667, 0.3357], ["H", 0.8333, 0.5, 0.3357], ["H", 0.0, 0.8333, 0.3357], ["H", 1.0, 0.3333, 0.3357], ["Ga", 0.9974, 0.4972, 0.9997], ["Ga", 0.1639, 0.8343, 0.9997], ["Ga", 0.9996, 0.9996, 0.9979], ["Ga", 0.1636, 0.3294, 0.9986], ["Ga", 0.3267, 0.664, 0.0028], ["Ga", 0.3414, 0.1639, 0.9999], ["Ga", 0.4957, 0.494, 0.9982], ["Ga", 0.6637, 0.8261, 0.001], ["Ga", 0.4985, 0.993, 0.0024], ["Ga", 0.669, 0.3339, 0.0006], ["Ga", 0.8326, 0.6644, 0.9989], ["Ga", 0.8265, 0.1599, 0.9992], ["N", 0.1599, 0.665, 0.0138], ["N", 0.3323, 0.9954, 0.0142], ["N", 0.1708, 0.1655, 0.0116], ["N", 0.3304, 0.4955, 0.0127], ["N", 0.4983, 0.8268, 0.0146], ["N", 0.5018, 0.3343, 0.0132], ["N", 0.6622, 0.6589, 0.0128], ["N", 0.8306, 0.9957, 0.013], ["N", 0.6641, 0.1644, 0.0139], ["N", 0.8342, 0.4996, 0.0135], ["N", 0.9964, 0.8331, 0.0128], ["N", 0.9966, 0.3287, 0.0124], ["Ga", 0.165, 0.6665, 0.0547], ["Ga", 0.3328, 0.9992, 0.0548], ["Ga", 0.1671, 0.1663, 0.0535], ["Ga", 0.3333, 0.4987, 0.0541], ["Ga", 0.5004, 0.8327, 0.0552], ["Ga", 0.5003, 0.3338, 0.0543], ["Ga", 0.6661, 0.6651, 0.054], ["Ga", 0.8336, 0.9998, 0.054], ["Ga", 0.6671, 0.1669, 0.0546], ["Ga", 0.8337, 0.5004, 0.0544], ["Ga", 0.9993, 0.8335, 0.0538], ["Ga", 0.9997, 0.3329, 0.0539], ["N", 0.0, 0.5, 0.0679], ["N", 0.1667, 0.8333, 0.0679], ["N", 0.0, 0.0, 0.0679], ["N", 0.1667, 0.3333, 0.0679], ["N", 0.3333, 0.6667, 0.0679], ["N", 0.3333, 0.1667, 0.0679], ["N", 0.5, 0.5, 0.0679], ["N", 0.6667, 0.8333, 0.0679], ["N", 0.5, 0.0, 0.0679], ["N", 0.6667, 0.3333, 0.0679], ["N", 0.8333, 0.6667, 0.0679], ["N", 0.8333, 0.1667, 0.0679], ["Ga", 0.0, 0.5, 0.1089], ["Ga", 0.1667, 0.8333, 0.1089], ["Ga", 0.0, 0.0, 0.1089], ["Ga", 0.1667, 0.3333, 0.1089], ["Ga", 0.3333, 0.6667, 0.1089], ["Ga", 0.3333, 0.1667, 0.1089], ["Ga", 0.5, 0.5, 0.1089], ["Ga", 0.6667, 0.8333, 0.1089], ["Ga", 0.5, 0.0, 0.1089], ["Ga", 0.6667, 0.3333, 0.1089], ["Ga", 0.8333, 0.6667, 0.1089], ["Ga", 0.8333, 0.1667, 0.1089], ["N", 0.1667, 0.6667, 0.1224], ["N", 0.3333, 1.0, 0.1224], ["N", 0.1667, 0.1667, 0.1224], ["N", 0.3333, 0.5, 0.1224], ["N", 0.5, 0.8333, 0.1224], ["N", 0.5, 0.3333, 0.1224], ["N", 0.6667, 0.6667, 0.1224], ["N", 0.8333, 1.0, 0.1224], ["N", 0.6667, 0.1667, 0.1224], ["N", 0.8333, 0.5, 0.1224], ["N", 0.0, 0.8333, 0.1224], ["N", 1.0, 0.3333, 0.1224], ["Ga", 0.1667, 0.6667, 0.1634], ["Ga", 0.3333, 1.0, 0.1634], ["Ga", 0.1667, 0.1667, 0.1634], ["Ga", 0.3333, 0.5, 0.1634], ["Ga", 0.5, 0.8333, 0.1634], ["Ga", 0.5, 0.3333, 0.1634], ["Ga", 0.6667, 0.6667, 0.1634], ["Ga", 0.8333, 1.0, 0.1634], ["Ga", 0.6667, 0.1667, 0.1634], ["Ga", 0.8333, 0.5, 0.1634], ["Ga", 0.0, 0.8333, 0.1634], ["Ga", 1.0, 0.3333, 0.1634], ["N", 0.0, 0.5, 0.1768], ["N", 0.1667, 0.8333, 0.1768], ["N", 0.0, 0.0, 0.1768], ["N", 0.1667, 0.3333, 0.1768], ["N", 0.3333, 0.6667, 0.1768], ["N", 0.3333, 0.1667, 0.1768], ["N", 0.5, 0.5, 0.1768], ["N", 0.6667, 0.8333, 0.1768], ["N", 0.5, 0.0, 0.1768], ["N", 0.6667, 0.3333, 0.1768], ["N", 0.8333, 0.6667, 0.1768], ["N", 0.8333, 0.1667, 0.1768], ["Ga", 0.0, 0.5, 0.2179], ["Ga", 0.1667, 0.8333, 0.2179], ["Ga", 0.0, 0.0, 0.2179], ["Ga", 0.1667, 0.3333, 0.2179], ["Ga", 0.3333, 0.6667, 0.2179], ["Ga", 0.3333, 0.1667, 0.2179], ["Ga", 0.5, 0.5, 0.2179], ["Ga", 0.6667, 0.8333, 0.2179], ["Ga", 0.5, 0.0, 0.2179], ["Ga", 0.6667, 0.3333, 0.2179], ["Ga", 0.8333, 0.6667, 0.2179], ["Ga", 0.8333, 0.1667, 0.2179], ["N", 0.1667, 0.6667, 0.2313], ["N", 0.3333, 1.0, 0.2313], ["N", 0.1667, 0.1667, 0.2313], ["N", 0.3333, 0.5, 0.2313], ["N", 0.5, 0.8333, 0.2313], ["N", 0.5, 0.3333, 0.2313], ["N", 0.6667, 0.6667, 0.2313], ["N", 0.8333, 1.0, 0.2313], ["N", 0.6667, 0.1667, 0.2313], ["N", 0.8333, 0.5, 0.2313], ["N", 0.0, 0.8333, 0.2313], ["N", 1.0, 0.3333, 0.2313], ["H", 0.3333, 1.0, 0.2527], ["H", 0.1667, 0.1667, 0.2527], ["H", 0.3333, 0.5, 0.2527], ["H", 0.5, 0.8333, 0.2527], ["H", 0.6667, 0.6667, 0.2527], ["H", 0.6667, 0.1667, 0.2527], ["H", 0.8333, 0.5, 0.2527], ["H", 0.0, 0.8333, 0.2527], ["H", 1.0, 0.3333, 0.2527], ["Zn", 0.6965, 0.3876, 0.71], ["Zn", 0.7857, 0.7895, 0.8776], ["O", 0.9709, 0.811, 0.8718], ["O", 0.6344, 0.2632, 0.8568], ["Zn", 0.3181, 0.5149, 0.9453], ["Zn", 0.8245, 0.9999, 0.6497], ["O", 0.0336, 0.2419, 0.7932], ["Zn", 0.9067, 0.915, 0.7432], ["O", 0.3278, 0.8347, 0.6728], ["Zn", 0.2474, 0.5604, 0.7425], ["O", 0.1545, 0.733, 0.7908], ["Zn", 0.5868, 0.792, 0.7013], ["O", 0.1281, 0.652, 0.7278], ["O", 0.4724, 0.8281, 0.7767], ["O", 0.847, 0.6503, 0.7887], ["O", 0.7131, 0.1582, 0.7888], ["Zn", 0.3511, 0.795, 0.8961], ["Zn", 0.3474, 0.0237, 0.6512], ["Zn", 0.3441, 0.1654, 0.8207], ["O", 0.169, 0.5233, 0.671], ["Zn", 0.6512, 0.6769, 0.6447], ["O", 0.1621, 0.3368, 0.6278], ["O", 0.3284, 0.0747, 0.8569], ["Zn", 0.6718, 0.5365, 0.7625], ["Zn", 0.8151, 0.9761, 0.9459], ["O", 0.8217, 0.1684, 0.6288], ["Hf", 0.5126, 0.5413, 0.8282], ["Zn", 0.995, 0.675, 0.891], ["O", 0.7088, 0.2165, 0.7213], ["O", 0.9948, 0.4981, 0.9594], ["Zn", 0.8273, 0.4979, 0.9417], ["O", 0.8309, 0.6666, 0.6278], ["O", 0.8171, 0.1505, 0.9603], ["Zn", 0.3975, 0.1777, 0.7498], ["Zn", 0.7286, 0.2921, 0.7598], ["Zn", 0.5558, 0.7381, 0.7576], ["Zn", 0.4888, 0.8103, 0.947], ["O", 0.3958, 0.1612, 0.9629], ["O", 0.0566, 0.8703, 0.7551], ["Zn", 0.654, 0.1635, 0.6442], ["O", 0.4764, 0.4826, 0.9571], ["Zn", 0.9892, 0.3216, 0.6504], ["Zn", 0.4768, 0.5859, 0.8912], ["Zn", 0.1541, 0.6785, 0.9449], ["Zn", 0.5971, 0.8932, 0.8435], ["O", 0.845, 0.9412, 0.7837], ["O", 0.2309, 0.1695, 0.7331], ["O", 0.348, 0.1868, 0.627], ["O", 0.3846, 0.6192, 0.8312], ["Hf", 0.9998, 0.8591, 0.6599], ["O", 0.9939, 0.0146, 0.9596], ["O", 0.9998, 0.513, 0.6263], ["Hf", 0.6511, 0.4368, 0.8791], ["Zn", 0.1341, 0.9563, 0.8578], ["O", 0.3781, 0.0831, 0.7863], ["O", 0.6772, 0.7682, 0.8413], ["Zn", 0.5141, 0.0184, 0.7909], ["Zn", 0.0177, 0.4163, 0.7938], ["O", 0.8796, 0.3852, 0.6774], ["O", 0.8196, 0.5842, 0.7306], ["O", 0.4676, 0.4507, 0.8674], ["Zn", 0.3181, 0.8065, 0.7148], ["O", 0.3622, 0.9977, 0.725], ["O", 0.5846, 0.3442, 0.749], ["O", 0.9886, 0.8846, 0.7033], ["O", 0.4918, 0.6675, 0.6697], ["O", 0.1631, 0.8408, 0.9612], ["Zn", 0.4031, 0.3027, 0.9346], ["Zn", 0.5137, 0.3348, 0.6496], ["O", 0.1212, 0.3883, 0.7242], ["O", 0.3185, 0.6564, 0.626], ["O", 0.9838, 0.2361, 0.9094], ["O", 0.685, 0.3316, 0.9617], ["Zn", 0.504, 0.8491, 0.6503], ["O", 0.7883, 0.9314, 0.9045], ["O", 0.9651, 0.1623, 0.6771], ["Hf", 0.1754, 0.6878, 0.6492], ["O", 0.2357, 0.1533, 0.918], ["O", 0.1316, 0.0156, 0.8185], ["O", 0.583, 0.6172, 0.7861], ["O", 0.1561, 0.8386, 0.6269], ["O", 0.8321, 0.5036, 0.9007], ["Zn", 0.6645, 0.6492, 0.9422], ["O", 0.7046, 0.7774, 0.731], ["Zn", 0.8067, 0.1276, 0.7041], ["O", 0.8155, 0.6455, 0.9606], ["O", 0.5191, 0.9814, 0.9639], ["Zn", 0.2346, 0.0013, 0.938], ["Zn", 0.7962, 0.7058, 0.7045], ["Zn", 0.179, 0.9782, 0.7162], ["Hf", 0.8063, 0.1048, 0.8903], ["Zn", 0.8411, 0.5326, 0.8184], ["O", 0.4425, 0.9081, 0.8259], ["O", 0.1618, 0.6953, 0.9047], ["O", 0.6536, 0.8066, 0.9612], ["O", 0.004, 0.6784, 0.6698], ["O", 0.4109, 0.6668, 0.9155], ["O", 0.2676, 0.3256, 0.6783], ["O", 0.9975, 0.0026, 0.6292], ["O", 0.4891, 0.4938, 0.6289], ["Zn", 0.0334, 0.4842, 0.7037], ["Zn", 0.765, 0.2357, 0.8301], ["O", 0.7966, 0.8104, 0.6695], ["O", 0.9209, 0.1008, 0.7337], ["O", 0.6603, 0.8492, 0.6267], ["Zn", 0.2331, 0.3618, 0.7941], ["O", 0.9193, 0.4231, 0.8264], ["Zn", 0.5313, 0.0776, 0.7025], ["Zn", 0.8494, 0.1176, 0.7705], ["Zn", 0.1814, 0.1737, 0.6466], ["O", 0.5196, 0.9248, 0.8783], ["O", 0.4151, 0.7046, 0.7257], ["O", 0.6761, 0.4862, 0.6771], ["Hf", 0.5634, 0.1506, 0.9413], ["Hf", 0.3276, 0.7255, 0.8046], ["Zn", 0.0062, 0.0653, 0.8053], ["O", 0.694, 0.5294, 0.8399], ["O", 0.3785, 0.3497, 0.8106], ["Hf", 0.4895, 0.0943, 0.8789], ["O", 0.4897, 0.9955, 0.6269], ["O", 0.7807, 0.0884, 0.8491], ["O", 0.3928, 0.0024, 0.9158], ["O", 0.6361, 0.9778, 0.6841], ["Hf", 0.9936, 0.6578, 0.7574], ["O", 0.2255, 0.5256, 0.7825], ["O", 0.6829, 0.3496, 0.6258], ["Hf", 0.3241, 0.4968, 0.6548], ["Zn", 0.1808, 0.9252, 0.7874], ["Zn", 0.7692, 0.7682, 0.804], ["O", 0.1593, 0.3443, 0.9589], ["Hf", 0.8325, 0.5041, 0.6516], ["O", 0.6785, 0.1552, 0.9084], ["Hf", 0.1152, 0.2228, 0.7099], ["Zn", 0.9699, 0.3228, 0.9443], ["O", 0.5321, 0.2805, 0.9078], ["O", 0.3116, 0.6685, 0.9642], ["Zn", 0.0904, 0.1704, 0.9326], ["O", 0.6668, 0.6222, 0.9018], ["O", 0.5254, 0.1802, 0.6701], ["O", 0.9158, 0.4495, 0.765], ["O", 0.1888, 0.0243, 0.6707]]}, "structure_after_r2scan": {"lattice_angstrom": [[9.567, 5.524, 0.0], [-9.567, 5.524, 0.0], [0.0, 0.0, 47.683]], "sites_fractional": [["Ga", 0.0025, 0.5053, 0.5879], ["Ga", 0.1672, 0.8398, 0.5881], ["Ga", 0.0014, 0.0034, 0.5901], ["Ga", 0.1674, 0.3368, 0.5892], ["Ga", 0.3349, 0.6689, 0.5873], ["Ga", 0.3387, 0.1734, 0.5889], ["Ga", 0.501, 0.5018, 0.5895], ["Ga", 0.6677, 0.8401, 0.589], ["Ga", 0.4988, 0.0009, 0.5884], ["Ga", 0.6715, 0.3391, 0.5873], ["Ga", 0.8356, 0.6709, 0.5892], ["Ga", 0.8339, 0.1699, 0.5897], ["N", 0.169, 0.6723, 0.5748], ["N", 0.3346, 0.005, 0.575], ["N", 0.1682, 0.1698, 0.576], ["N", 0.335, 0.5013, 0.5753], ["N", 0.5007, 0.8359, 0.5747], ["N", 0.5046, 0.3392, 0.575], ["N", 0.6673, 0.6705, 0.5762], ["N", 0.8366, 0.0053, 0.5758], ["N", 0.6677, 0.169, 0.5754], ["N", 0.8369, 0.5061, 0.5745], ["N", 0.9998, 0.8378, 0.5753], ["N", 0.0006, 0.3363, 0.5757], ["Ga", 0.1669, 0.6676, 0.534], ["Ga", 0.3336, 0.0008, 0.5342], ["Ga", 0.1666, 0.1668, 0.5347], ["Ga", 0.3337, 0.4998, 0.5342], ["Ga", 0.5004, 0.8338, 0.5339], ["Ga", 0.5005, 0.3343, 0.5341], ["Ga", 0.6666, 0.667, 0.5347], ["Ga", 0.8342, 0.0009, 0.5346], ["Ga", 0.667, 0.1667, 0.5343], ["Ga", 0.834, 0.5012, 0.5339], ["Ga", 0.9997, 0.834, 0.5343], ["Ga", 1.0, 0.3334, 0.5344], ["N", 0.0, 0.5, 0.5205], ["N", 0.1667, 0.8333, 0.5205], ["N", 0.0, 0.0, 0.5205], ["N", 0.1667, 0.3333, 0.5205], ["N", 0.3333, 0.6667, 0.5205], ["N", 0.3333, 0.1667, 0.5205], ["N", 0.5, 0.5, 0.5205], ["N", 0.6667, 0.8333, 0.5205], ["N", 0.5, 0.0, 0.5205], ["N", 0.6667, 0.3333, 0.5205], ["N", 0.8333, 0.6667, 0.5205], ["N", 0.8333, 0.1667, 0.5205], ["Ga", 0.0, 0.5, 0.4795], ["Ga", 0.1667, 0.8333, 0.4795], ["Ga", 0.0, 0.0, 0.4795], ["Ga", 0.1667, 0.3333, 0.4795], ["Ga", 0.3333, 0.6667, 0.4795], ["Ga", 0.3333, 0.1667, 0.4795], ["Ga", 0.5, 0.5, 0.4795], ["Ga", 0.6667, 0.8333, 0.4795], ["Ga", 0.5, 0.0, 0.4795], ["Ga", 0.6667, 0.3333, 0.4795], ["Ga", 0.8333, 0.6667, 0.4795], ["Ga", 0.8333, 0.1667, 0.4795], ["N", 0.1667, 0.6667, 0.4661], ["N", 0.3333, 1.0, 0.4661], ["N", 0.1667, 0.1667, 0.4661], ["N", 0.3333, 0.5, 0.4661], ["N", 0.5, 0.8333, 0.4661], ["N", 0.5, 0.3333, 0.4661], ["N", 0.6667, 0.6667, 0.4661], ["N", 0.8333, 1.0, 0.4661], ["N", 0.6667, 0.1667, 0.4661], ["N", 0.8333, 0.5, 0.4661], ["N", 0.0, 0.8333, 0.4661], ["N", 1.0, 0.3333, 0.4661], ["Ga", 0.1667, 0.6667, 0.425], ["Ga", 0.3333, 1.0, 0.425], ["Ga", 0.1667, 0.1667, 0.425], ["Ga", 0.3333, 0.5, 0.425], ["Ga", 0.5, 0.8333, 0.425], ["Ga", 0.5, 0.3333, 0.425], ["Ga", 0.6667, 0.6667, 0.425], ["Ga", 0.8333, 1.0, 0.425], ["Ga", 0.6667, 0.1667, 0.425], ["Ga", 0.8333, 0.5, 0.425], ["Ga", 0.0, 0.8333, 0.425], ["Ga", 1.0, 0.3333, 0.425], ["N", 0.0, 0.5, 0.4116], ["N", 0.1667, 0.8333, 0.4116], ["N", 0.0, 0.0, 0.4116], ["N", 0.1667, 0.3333, 0.4116], ["N", 0.3333, 0.6667, 0.4116], ["N", 0.3333, 0.1667, 0.4116], ["N", 0.5, 0.5, 0.4116], ["N", 0.6667, 0.8333, 0.4116], ["N", 0.5, 0.0, 0.4116], ["N", 0.6667, 0.3333, 0.4116], ["N", 0.8333, 0.6667, 0.4116], ["N", 0.8333, 0.1667, 0.4116], ["Ga", 0.0, 0.5, 0.3706], ["Ga", 0.1667, 0.8333, 0.3706], ["Ga", 0.0, 0.0, 0.3706], ["Ga", 0.1667, 0.3333, 0.3706], ["Ga", 0.3333, 0.6667, 0.3706], ["Ga", 0.3333, 0.1667, 0.3706], ["Ga", 0.5, 0.5, 0.3706], ["Ga", 0.6667, 0.8333, 0.3706], ["Ga", 0.5, 0.0, 0.3706], ["Ga", 0.6667, 0.3333, 0.3706], ["Ga", 0.8333, 0.6667, 0.3706], ["Ga", 0.8333, 0.1667, 0.3706], ["N", 0.1667, 0.6667, 0.3571], ["N", 0.3333, 1.0, 0.3571], ["N", 0.1667, 0.1667, 0.3571], ["N", 0.3333, 0.5, 0.3571], ["N", 0.5, 0.8333, 0.3571], ["N", 0.5, 0.3333, 0.3571], ["N", 0.6667, 0.6667, 0.3571], ["N", 0.8333, 1.0, 0.3571], ["N", 0.6667, 0.1667, 0.3571], ["N", 0.8333, 0.5, 0.3571], ["N", 0.0, 0.8333, 0.3571], ["N", 1.0, 0.3333, 0.3571], ["H", 0.3333, 1.0, 0.3357], ["H", 0.1667, 0.1667, 0.3357], ["H", 0.3333, 0.5, 0.3357], ["H", 0.5, 0.8333, 0.3357], ["H", 0.6667, 0.6667, 0.3357], ["H", 0.6667, 0.1667, 0.3357], ["H", 0.8333, 0.5, 0.3357], ["H", 0.0, 0.8333, 0.3357], ["H", 1.0, 0.3333, 0.3357], ["Ga", 0.997, 0.4971, 0.9999], ["Ga", 0.1645, 0.8347, 0.9988], ["Ga", 0.0007, 0.9988, 0.998], ["Ga", 0.1641, 0.3297, 0.999], ["Ga", 0.3272, 0.665, 0.0029], ["Ga", 0.3398, 0.1628, 0.9994], ["Ga", 0.4959, 0.4934, 0.9985], ["Ga", 0.664, 0.8256, 0.0009], ["Ga", 0.4997, 0.9947, 0.0007], ["Ga", 0.6688, 0.3303, 0.9998], ["Ga", 0.8316, 0.6624, 0.9989], ["Ga", 0.8283, 0.159, 0.999], ["N", 0.16, 0.6655, 0.0138], ["N", 0.3333, 0.9954, 0.0136], ["N", 0.1708, 0.1654, 0.0118], ["N", 0.331, 0.4963, 0.0129], ["N", 0.4994, 0.829, 0.0141], ["N", 0.502, 0.3324, 0.0128], ["N", 0.6624, 0.6587, 0.013], ["N", 0.8317, 0.9944, 0.013], ["N", 0.6653, 0.1627, 0.0137], ["N", 0.8326, 0.4973, 0.0135], ["N", 0.9968, 0.8316, 0.0126], ["N", 0.9972, 0.3291, 0.0126], ["Ga", 0.1648, 0.6669, 0.0546], ["Ga", 0.3331, 0.9992, 0.0543], ["Ga", 0.1672, 0.1663, 0.0535], ["Ga", 0.3333, 0.4989, 0.0542], ["Ga", 0.5006, 0.8335, 0.0549], ["Ga", 0.5005, 0.3335, 0.054], ["Ga", 0.6661, 0.6652, 0.0541], ["Ga", 0.8336, 0.9996, 0.054], ["Ga", 0.6669, 0.1664, 0.0543], ["Ga", 0.8333, 0.4999, 0.0542], ["Ga", 0.9994, 0.8332, 0.0537], ["Ga", 0.9995, 0.3328, 0.0539], ["N", 0.0, 0.5, 0.0679], ["N", 0.1667, 0.8333, 0.0679], ["N", 0.0, 0.0, 0.0679], ["N", 0.1667, 0.3333, 0.0679], ["N", 0.3333, 0.6667, 0.0679], ["N", 0.3333, 0.1667, 0.0679], ["N", 0.5, 0.5, 0.0679], ["N", 0.6667, 0.8333, 0.0679], ["N", 0.5, 0.0, 0.0679], ["N", 0.6667, 0.3333, 0.0679], ["N", 0.8333, 0.6667, 0.0679], ["N", 0.8333, 0.1667, 0.0679], ["Ga", 0.0, 0.5, 0.1089], ["Ga", 0.1667, 0.8333, 0.1089], ["Ga", 0.0, 0.0, 0.1089], ["Ga", 0.1667, 0.3333, 0.1089], ["Ga", 0.3333, 0.6667, 0.1089], ["Ga", 0.3333, 0.1667, 0.1089], ["Ga", 0.5, 0.5, 0.1089], ["Ga", 0.6667, 0.8333, 0.1089], ["Ga", 0.5, 0.0, 0.1089], ["Ga", 0.6667, 0.3333, 0.1089], ["Ga", 0.8333, 0.6667, 0.1089], ["Ga", 0.8333, 0.1667, 0.1089], ["N", 0.1667, 0.6667, 0.1224], ["N", 0.3333, 1.0, 0.1224], ["N", 0.1667, 0.1667, 0.1224], ["N", 0.3333, 0.5, 0.1224], ["N", 0.5, 0.8333, 0.1224], ["N", 0.5, 0.3333, 0.1224], ["N", 0.6667, 0.6667, 0.1224], ["N", 0.8333, 1.0, 0.1224], ["N", 0.6667, 0.1667, 0.1224], ["N", 0.8333, 0.5, 0.1224], ["N", 0.0, 0.8333, 0.1224], ["N", 1.0, 0.3333, 0.1224], ["Ga", 0.1667, 0.6667, 0.1634], ["Ga", 0.3333, 1.0, 0.1634], ["Ga", 0.1667, 0.1667, 0.1634], ["Ga", 0.3333, 0.5, 0.1634], ["Ga", 0.5, 0.8333, 0.1634], ["Ga", 0.5, 0.3333, 0.1634], ["Ga", 0.6667, 0.6667, 0.1634], ["Ga", 0.8333, 1.0, 0.1634], ["Ga", 0.6667, 0.1667, 0.1634], ["Ga", 0.8333, 0.5, 0.1634], ["Ga", 0.0, 0.8333, 0.1634], ["Ga", 1.0, 0.3333, 0.1634], ["N", 0.0, 0.5, 0.1768], ["N", 0.1667, 0.8333, 0.1768], ["N", 0.0, 0.0, 0.1768], ["N", 0.1667, 0.3333, 0.1768], ["N", 0.3333, 0.6667, 0.1768], ["N", 0.3333, 0.1667, 0.1768], ["N", 0.5, 0.5, 0.1768], ["N", 0.6667, 0.8333, 0.1768], ["N", 0.5, 0.0, 0.1768], ["N", 0.6667, 0.3333, 0.1768], ["N", 0.8333, 0.6667, 0.1768], ["N", 0.8333, 0.1667, 0.1768], ["Ga", 0.0, 0.5, 0.2179], ["Ga", 0.1667, 0.8333, 0.2179], ["Ga", 0.0, 0.0, 0.2179], ["Ga", 0.1667, 0.3333, 0.2179], ["Ga", 0.3333, 0.6667, 0.2179], ["Ga", 0.3333, 0.1667, 0.2179], ["Ga", 0.5, 0.5, 0.2179], ["Ga", 0.6667, 0.8333, 0.2179], ["Ga", 0.5, 0.0, 0.2179], ["Ga", 0.6667, 0.3333, 0.2179], ["Ga", 0.8333, 0.6667, 0.2179], ["Ga", 0.8333, 0.1667, 0.2179], ["N", 0.1667, 0.6667, 0.2313], ["N", 0.3333, 1.0, 0.2313], ["N", 0.1667, 0.1667, 0.2313], ["N", 0.3333, 0.5, 0.2313], ["N", 0.5, 0.8333, 0.2313], ["N", 0.5, 0.3333, 0.2313], ["N", 0.6667, 0.6667, 0.2313], ["N", 0.8333, 1.0, 0.2313], ["N", 0.6667, 0.1667, 0.2313], ["N", 0.8333, 0.5, 0.2313], ["N", 0.0, 0.8333, 0.2313], ["N", 1.0, 0.3333, 0.2313], ["H", 0.3333, 1.0, 0.2527], ["H", 0.1667, 0.1667, 0.2527], ["H", 0.3333, 0.5, 0.2527], ["H", 0.5, 0.8333, 0.2527], ["H", 0.6667, 0.6667, 0.2527], ["H", 0.6667, 0.1667, 0.2527], ["H", 0.8333, 0.5, 0.2527], ["H", 0.0, 0.8333, 0.2527], ["H", 1.0, 0.3333, 0.2527], ["Zn", 0.7044, 0.4021, 0.7118], ["Zn", 0.7994, 0.7945, 0.879], ["O", 0.9827, 0.8137, 0.8729], ["O", 0.6288, 0.2566, 0.8569], ["Zn", 0.3169, 0.5152, 0.9461], ["Zn", 0.8333, 0.0066, 0.6507], ["O", 0.0436, 0.2615, 0.7949], ["Zn", 0.9206, 0.9356, 0.7445], ["O", 0.3359, 0.8402, 0.6734], ["Zn", 0.2587, 0.5801, 0.745], ["O", 0.1683, 0.753, 0.793], ["Zn", 0.5939, 0.803, 0.7028], ["O", 0.1385, 0.6645, 0.7292], ["O", 0.4922, 0.8531, 0.782], ["O", 0.8603, 0.6661, 0.7902], ["O", 0.7253, 0.1767, 0.7906], ["Zn", 0.3435, 0.7745, 0.8959], ["Zn", 0.3564, 0.0294, 0.6513], ["Zn", 0.3491, 0.1825, 0.8224], ["O", 0.1804, 0.5328, 0.6718], ["Zn", 0.6602, 0.6821, 0.6457], ["O", 0.17, 0.3428, 0.6284], ["O", 0.3339, 0.0853, 0.8573], ["Zn", 0.6825, 0.5525, 0.7634], ["Zn", 0.8205, 0.9695, 0.9463], ["O", 0.8297, 0.1722, 0.6293], ["Hf", 0.528, 0.5548, 0.8288], ["Zn", 0.9929, 0.6651, 0.8902], ["O", 0.7203, 0.2316, 0.7228], ["O", 0.9931, 0.4985, 0.9598], ["Zn", 0.8196, 0.4899, 0.9415], ["O", 0.8365, 0.6692, 0.6282], ["O", 0.8328, 0.147, 0.9606], ["Zn", 0.4085, 0.1915, 0.7511], ["Zn", 0.7417, 0.3097, 0.7612], ["Zn", 0.5711, 0.7622, 0.7601], ["Zn", 0.4907, 0.8134, 0.9466], ["O", 0.3844, 0.1577, 0.9618], ["O", 0.0664, 0.8855, 0.7565], ["Zn", 0.661, 0.1663, 0.6443], ["O", 0.4746, 0.4823, 0.9581], ["Zn", 0.9979, 0.3281, 0.6508], ["Zn", 0.4864, 0.5939, 0.8913], ["Zn", 0.153, 0.6765, 0.945], ["Zn", 0.6042, 0.8828, 0.8454], ["O", 0.856, 0.9607, 0.7848], ["O", 0.2422, 0.1827, 0.7339], ["O", 0.356, 0.1934, 0.6273], ["O", 0.4142, 0.6539, 0.8337], ["Hf", 0.0102, 0.867, 0.6606], ["O", 0.0015, 0.0094, 0.9596], ["O", 0.0077, 0.5178, 0.6268], ["Hf", 0.6459, 0.4297, 0.8795], ["Zn", 0.1419, 0.9663, 0.8596], ["O", 0.3866, 0.0994, 0.788], ["O", 0.6992, 0.7756, 0.8416], ["Zn", 0.5267, 0.0431, 0.7942], ["Zn", 0.0317, 0.4377, 0.7969], ["O", 0.8936, 0.3947, 0.6782], ["O", 0.8299, 0.6001, 0.732], ["O", 0.4709, 0.4562, 0.867], ["Zn", 0.327, 0.8207, 0.7153], ["O", 0.3749, 0.0124, 0.7261], ["O", 0.5956, 0.3592, 0.7501], ["O", 0.0019, 0.9007, 0.704], ["O", 0.4999, 0.6754, 0.6713], ["O", 0.1651, 0.8419, 0.9603], ["Zn", 0.3897, 0.3033, 0.9346], ["Zn", 0.5225, 0.3392, 0.6502], ["O", 0.1409, 0.4067, 0.7261], ["O", 0.3258, 0.6615, 0.6263], ["O", 0.9885, 0.2478, 0.9094], ["O", 0.6848, 0.318, 0.9613], ["Zn", 0.5123, 0.8554, 0.6512], ["O", 0.8029, 0.9391, 0.905], ["O", 0.9763, 0.1726, 0.6782], ["Hf", 0.1839, 0.694, 0.6495], ["O", 0.2271, 0.1525, 0.9165], ["O", 0.1361, 0.0304, 0.8203], ["O", 0.5956, 0.6337, 0.7868], ["O", 0.164, 0.8436, 0.627], ["O", 0.8293, 0.4968, 0.9005], ["Zn", 0.6609, 0.6443, 0.9421], ["O", 0.7169, 0.7977, 0.7325], ["Zn", 0.8189, 0.1439, 0.7045], ["O", 0.81, 0.6379, 0.9609], ["O", 0.5174, 0.9868, 0.9619], ["Zn", 0.2266, 0.9984, 0.9356], ["Zn", 0.8112, 0.7273, 0.7067], ["Zn", 0.1929, 0.9936, 0.7167], ["Hf", 0.8116, 0.1099, 0.8917], ["Zn", 0.8528, 0.5465, 0.8195], ["O", 0.456, 0.9396, 0.8317], ["O", 0.1569, 0.6797, 0.9047], ["O", 0.6534, 0.8057, 0.9612], ["O", 0.0125, 0.6856, 0.6703], ["O", 0.4099, 0.6585, 0.917], ["O", 0.2776, 0.3348, 0.679], ["O", 0.0039, 0.0068, 0.6297], ["O", 0.4968, 0.5002, 0.6294], ["Zn", 0.0482, 0.4956, 0.7044], ["Zn", 0.7767, 0.2496, 0.8321], ["O", 0.8066, 0.8162, 0.6704], ["O", 0.9339, 0.1206, 0.7349], ["O", 0.6674, 0.8536, 0.6276], ["Zn", 0.243, 0.3784, 0.7943], ["O", 0.9304, 0.438, 0.8296], ["Zn", 0.5446, 0.0918, 0.7036], ["Zn", 0.861, 0.1371, 0.7715], ["Zn", 0.1911, 0.1812, 0.6473], ["O", 0.5198, 0.8927, 0.8807], ["O", 0.4293, 0.728, 0.7293], ["O", 0.6821, 0.4861, 0.6776], ["Hf", 0.5465, 0.1512, 0.9375], ["Hf", 0.3412, 0.7478, 0.8078], ["Zn", 0.0135, 0.0839, 0.8074], ["O", 0.6955, 0.527, 0.8398], ["O", 0.3877, 0.3663, 0.8108], ["Hf", 0.4901, 0.062, 0.8719], ["O", 0.4962, 0.9985, 0.6271], ["O", 0.7782, 0.0925, 0.8509], ["O", 0.3872, 0.0026, 0.9104], ["O", 0.647, 0.9897, 0.6852], ["Hf", 0.0059, 0.6753, 0.7588], ["O", 0.2419, 0.5503, 0.7859], ["O", 0.6924, 0.3537, 0.6262], ["Hf", 0.3345, 0.5048, 0.6554], ["Zn", 0.1885, 0.9424, 0.7892], ["Zn", 0.7871, 0.7863, 0.8042], ["O", 0.1605, 0.3439, 0.9595], ["Hf", 0.8403, 0.5088, 0.6524], ["O", 0.666, 0.1453, 0.906], ["Hf", 0.128, 0.2386, 0.7111], ["Zn", 0.9714, 0.3265, 0.9448], ["O", 0.5361, 0.3029, 0.9114], ["O", 0.3131, 0.6718, 0.9645], ["Zn", 0.0857, 0.1708, 0.9331], ["O", 0.6733, 0.6266, 0.9016], ["O", 0.5329, 0.1834, 0.67], ["O", 0.9279, 0.468, 0.768], ["O", 0.1995, 0.0314, 0.6708]]}, "definitions": "The barrier for holes is the channel's valence edge less the insulator's, and that for electrons is the insulator's conduction edge less the channel's. By our own rule, the glass's valence edge passes over one filled level for every 20 anions, which in oxides usually puts it 0.2 to 0.7 eV under the highest, and with nitrogen can put it further. Its conduction edge passes over up to as many empty levels that are spread over fewer than ten atoms.", "run_times": ["r²SCAN and HSE06 on the channel's crystal (4 atoms): 11 s on 16 vCPUs (Intel Xeon).", "melt, quench and vibrations of the glass with PET-MAD, 6 runs (132 atoms): 2,299 to 7,343 s each on 4 vCPUs (AMD EPYC).", "r²SCAN relaxation of the glass in the DFT code, 6 runs (132 atoms): 140 to 523 s each on 16 vCPUs (AMD EPYC, Intel Xeon).", "levels of the glass in the DFT code, once with HSE06 and twice with dielectric-dependent PBE0, 6 runs (132 atoms): 691 to 1,113 s each on 16 vCPUs (AMD EPYC, Intel Xeon).", "melt and quench of the insulator on the channel with PET-MAD, 10 runs (309 atoms): 831 to 2,383 s each on 16 vCPUs (AMD EPYC, Intel Xeon).", "r²SCAN relaxation of the stack in the DFT code, 10 runs (399 atoms): 593 to 1,968 s each on 16 vCPUs (AMD EPYC, Intel Xeon)."]}